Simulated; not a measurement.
{"formula": "Cs2PdRh2S4", "space_group": "Fmmm", "property": "altermagnetism and spin splitting", "method": {"name": "r²SCAN+rVV10", "program": "dft", "known_error": "Its classing of a given order agreed with a second analysis for all 137 antiferromagnets in our tests, so it is as sure as the calculated order and structure."}, "notes": ["These values belong to the calculated collinear order, which may well not be the real one, and another order would have others.", "The remaining notes are on the crystal's structure and ground state.", "r²SCAN+rVV10 can choose the wrong magnetic order, or give one to a crystal that really has none."], "caution": "The crystal's structure or ground state is in some doubt; see the notes after the results.", "structure": {"cell": {"a": 6.044, "b": 10.585, "c": 14.293}, "sites": [["Cs", "8i", 0, 0, 0.3379], ["Pd", "4a", 0, 0, 0], ["Rh", "8e", 0.25, 0.25, 0], ["S", "16m", 0, 0.1674, 0.1085]], "relaxed_in": "r²SCAN+rVV10", "starting_structure": "a calculated one from the Open Quantum Materials Database"}, "values": {"is_altermagnet": false, "largest_spin_moment_within_a_sphere_μB": 0.67, "best_other_order_less_best_altermagnet_meV_per_magnetic_atom": -80}, "ground_state": {"method": "r²SCAN+rVV10", "program": "dft", "energy_above_hull_meV_per_atom": 28, "magnetic_order": "antiferromagnetic", "kind_of_order_is_decided_in_this_method": false}, "notes_on_the_results": {"notes": ["In the calculated order, spins are parallel out to 6.09 Å, and opposed in all of the Rh–Rh pairs at 7.15 Å and in all at 7.76 Å. The real crystal's pattern can be another.", "It isn't an altermagnet, since a translation takes one spin's atoms to the other's, which makes the two spins' bands the same at every k-point. Of the orders that were searched, the best altermagnet lies 80 meV per Rh higher. That compares the best order of each sort on the structure and k-points of the search's rougher runs, and so leaves out what each gains by relaxing.", "The remaining notes are on the crystal's structure and ground state.", "The magnetic order is undecided, since the lowest states are too close to rank with confidence.", "Calculated moments can open a gap as narrow as this crystal's in one that is really a metal, as r²SCAN's do in TaSe₂, though a real gap may also be wider.", "The ground state leaves out spin–orbit coupling, which is strong on Rh, and can change or remove the moments, and with them the order and any gap."]}}